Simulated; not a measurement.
{"formula": "Rb2Na2CeO4", "space_group": "C2/m", "property": "Bader charges", "method": {"name": "r²SCAN, with Bader's analysis of the density", "program": "our DFT code", "known_error": "In our tests on over 100 crystals, our DFT code's and VASP's mean charges of an element differed by 0.01 e in the median, and by about 0.3 e at most, in perchlorates, where our DFT code's match a calculation with all the electrons."}, "notes": ["A Bader charge is not an oxidation state: in a salt it's usually smaller, and in an alloy it also counts how the atoms share the space.", "Our own script averages the atoms' charges, and gives any maximum of the density on a bond between two like atoms of a non-metal or metalloid to those atoms.", "The remaining notes are on the crystal's structure and ground state.", "The gap in r²SCAN is typically 20 to 30% too narrow, by our tests."], "structure": {"cell": {"a": 13.012, "b": 3.7, "c": 9.13, "beta": 129.79}, "sites": [["Rb", "4i", 0.1697, 0, 0.7758], ["Na", "4i", 0.3507, 0, 0.6211], ["Ce", "2a", 0, 0, 0], ["O", "4i", 0.1985, 0, 0.2882], ["O", "4i", 0.439, 0, 0.0909]], "relaxed_in": "r²SCAN", "starting_structure": "a calculated one from the Alexandria database"}, "values": {"mean_charges_e": {"Rb": 0.8, "Na": 0.84, "Ce": 2.25, "O": -1.38}, "mean_basin_volumes_Å3": {"Rb": 27.9, "Na": 9.4, "Ce": 16.7, "O": 18.7}}, "ground_state": {"method": "r²SCAN", "program": "our DFT code", "energy_above_hull_meV_per_atom": 0, "magnetic_order": "none"}, "run_times": {"this_property": ["Our DFT code, r²SCAN single point with Bader charges (9 atoms, 240 k-points): 47 s on 4 vCPUs (Intel Xeon)."]}}